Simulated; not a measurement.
{"formula": "YZrFe4", "space_group": "F-43m", "property": "magnetocrystalline anisotropy and orbital moments", "method": {"name": "r²SCAN with spin–orbit coupling, by second variation with a local stand-in for r²SCAN's exchange–correlation kernel in the spins' response", "program": "dft", "known_error": "We haven't tested its orbital moments against measurements."}, "notes": ["Orbital moments are means over a site's atoms, within atomic spheres, in second variation, and positive where parallel to the atom's spin.", "The finest k-mesh has 432 points, with 63 empty bands and a smearing of 0.1 eV.", "The remaining notes are on the crystal's structure and ground state.", "r²SCAN puts the magnetic metals Cr, Fe and Co too low in energy beside many of their compounds, so one that has been made can seem unstable, most of all where that element is among its competing phases.", "r²SCAN can give a metal moments that are too large, or that the real one lacks, and can choose the wrong order."], "values": {"anisotropy_constant_MJ_per_m3": null, "spin_magnetisation_T": 0.86, "orbital_moments_μB": {"spins along a": {"Y": -0.004, "Zr": -0.019, "Fe": 0.039}}}, "structure": {"cell": {"a": 7.231}, "sites": [["Y", "4a", 0, 0, 0], ["Zr", "4c", 0.25, 0.25, 0.25], ["Fe", "16e", 0.625, 0.625, 0.625]], "relaxed_in": "r²SCAN", "starting_structure": "a calculated one from the Materials Project"}, "ground_state": {"method": "r²SCAN", "program": "dft", "energy_above_hull_meV_per_atom": 34, "magnetic_order": "ferrimagnetic"}, "notes_on_the_results": {"notes": ["Spin–orbit coupling is added to the collinear state by second variation. In r²SCAN the spin moments within atomic spheres are Y −0.49, Zr −0.97, Fe 2.56 μB.", "The crystal and its order are cubic, so to second order in the coupling no direction is favoured. The fourth-order constant that is left isn't calculated. In a metal it is usually some hundredths of a MJ/m³, but can be much more where an atom has a large orbital moment."]}, "run_times": {"this_property": ["r²SCAN single point with force-theorem magnetic anisotropy (6 atoms, 432 k-points, spin-polarised): 43 s on 4 vCPUs (AMD EPYC)."]}}